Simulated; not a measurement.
{"formula": "Ti4CrRh3", "space_group": "P4/mmm", "property": "relaxed structure and formation energy", "method": {"name": "r²SCAN", "program": "dft", "known_error": "On magnetic metals in our tests, it missed measured formation enthalpies by 0.08 eV per atom and volumes by 2% on average. Its competing phases and elements may have used any of our builds. Put on one zero, their energies agreed within 0.13 meV per atom in nine of ten, but about one magnetic run in fifty ended in another state."}, "notes": ["A learned potential took the relaxation's first steps, and DFT finished it. No distortion of lower symmetry was looked for, except any that an order of spins or orbitals brings, so the crystal may be unstable against one.", "The hull is built from a list of measured and predicted phases of these elements, in the same method. Most of those were relaxed by a learned potential and then loosely by DFT, which in a few left the potential's cell as it was.", "In our tests the cohesive energies of 22 transition metals missed by 0.4 eV per atom on average, and a compound carries its elements' errors in proportion.", "The states at the Fermi level are averaged over about 0.1 eV.", "A label such as Ti1 counts that element's sites, in the structure's order.", "The formation energy is relative to ω-Ti (lower in r²SCAN than its usual form), antiferromagnetic bcc Cr and fcc Rh.", "Our list of phases has no other structure of this formula, so none was compared.", "r²SCAN puts the magnetic metals Cr, Fe and Co too low in energy beside many of their compounds, so one that has been made can seem unstable, most of all where that element is among its competing phases. In our tests, the formation energies of CoSb, Co₂P, Zr₂Co, HfCo₂, FeGe, FeSi and Cr₃Si lay about 0.1 to 0.2 eV per atom above measured ones, but those of Pt's alloys with Cr or Fe (CrPt₃, FePt, FePt₃ and Fe₃Pt) lay about as far below.", "r²SCAN can give a metal moments that are too large, or that the real one lacks, and can choose the wrong order."], "caution": "Some of these results are doubtful; see the notes after them.", "values": {"formation_energy_eV_per_atom": -0.625, "energy_above_hull_meV_per_atom": 32, "cohesive_energy_eV_per_atom": 5.44, "band_gap_eV": 0.0, "states_at_fermi_level_per_eV_per_atom": 0.79, "unenhanced_sommerfeld_coefficient_mJ_per_K2_per_mol_of_atoms": 1.86, "density_g_per_cm3": 7.9, "volume_Å3_per_atom": 14.52, "magnetic_order": "ferromagnetic", "kind_of_order_is_decided_in_this_method": false, "net_moment_μB_per_formula_unit": 0.46, "dimensions_of_bonding": 3, "is_polar": false, "nearest_neighbours_Å": {"Ti–Cr": 2.62, "Ti–Rh": 2.64}, "neighbours": {"Ti1": "4 Cr at 2.62 Å, 4 Rh at 2.73 Å and 6 Ti (1 at 2.89, 4 at 3.09 and 1 at 3.11 Å)", "Ti2": "8 Rh (4 at 2.64 and 4 at 2.67 Å) and 6 Ti (1 at 3.08, 4 at 3.09 and 1 at 3.11 Å)", "Cr": "8 Ti at 2.62 Å, 2 Rh at 3.08 Å and 4 Cr at 3.09 Å", "Rh1": "8 Ti at 2.67 Å and 6 Rh (2 at 3.02 and 4 at 3.09 Å)", "Rh2": "8 Ti (4 at 2.64 and 4 at 2.73 Å), 5 Rh (1 at 3.02 and 4 at 3.09 Å) and 1 Cr at 3.08 Å"}, "lowest_mixture_of_other_formulas": [{"formula": "TiRh", "space_group": "Cmcm", "share_of_atoms": 0.5, "formation_energy_eV_per_atom": -0.814, "structure_is_by_analogy": true}, {"formula": "Ti2Rh", "space_group": "I4/mmm", "share_of_atoms": 0.375, "formation_energy_eV_per_atom": -0.667, "structure_is_from": "the Materials Project"}, {"formula": "Cr", "share_of_atoms": 0.125}], "energy_above_that_mixture_meV_per_atom": 32}, "structure": {"cell": {"a": 3.085, "c": 12.2}, "sites": [["Ti", "2g", 0, 0, 0.1186], ["Ti", "2g", 0, 0, 0.3737], ["Cr", "1c", 0.5, 0.5, 0], ["Rh", "1d", 0.5, 0.5, 0.5], ["Rh", "2h", 0.5, 0.5, 0.2525]], "relaxed_in": "r²SCAN", "before_relaxation": {"source": "a guess, made by putting other elements into a known structure and scaling its cell", "space_group": "P4/mmm", "cell": {"a": 3.103, "c": 12.141}, "sites": [["Ti", "2g", 0, 0, 0.1243], ["Ti", "2g", 0, 0, 0.3754], ["Cr", "1c", 0.5, 0.5, 0], ["Rh", "1d", 0.5, 0.5, 0.5], ["Rh", "2h", 0.5, 0.5, 0.2588]]}}, "notes_on_the_results": {"notes": ["The magnetic order is undecided, since the lowest states are too close to rank with confidence."]}, "run_times": {"relaxation_and_ground_state": ["The learned potential PET-OMat, first guess at the structure, which DFT may not use (8 atoms): 9 s on 4 vCPUs (AMD EPYC).", "r²SCAN single point, 10 runs: from 11 s (8 atoms, 72 k-points, spin-polarised) to 38 s (16 atoms, 162 k-points, spin-polarised, light settings) on 4 vCPUs (AMD EPYC), summing to 4.2 min.", "r²SCAN single point, 7 runs (spin-polarised): from 18 s (16 atoms, 216 k-points, light settings) to 84 s (32 atoms, 128 k-points, light settings) on 16 vCPUs (AMD EPYC), summing to 4.3 min.", "r²SCAN relaxation, 4 runs (spin-polarised): from 17 s (8 atoms, 324 k-points, 6 steps) to 99 s (32 atoms, 108 k-points, 6 steps) on 16 vCPUs (AMD EPYC), summing to 4.4 min.", "r²SCAN relaxation (8 atoms, 324 k-points, 5 steps): 18 s on 4 vCPUs (AMD EPYC).", "r²SCAN single point, 6 runs (spin-polarised, light settings): from 36 s (8 atoms, 324 k-points) to 68 s (8 atoms, 392 k-points) on 4 vCPUs (AMD EPYC), summing to 5.3 min.", "r²SCAN single point with band energies (8 atoms, 784 k-points, bands at 196 k-points, spin-polarised): 19 s on 16 vCPUs (AMD EPYC).", "Together these used 3.1 vCPU-hours."]}}